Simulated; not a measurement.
{"series": "on zinc-blende ZnS(110), with one H₂S for each top Zn, a third of them split into SH and H: MMe₃ binds at S–H and loses Me as CH₄", "what_changes": "the central atom M", "about": "These values are gathered from the members' own records, and the series may have further members that aren't given here. A pair of members is compared in the methods that have both. The methods disagree on it if two put it in opposite orders, each by more than any stated margin, and it's otherwise too close to tell if one is within that margin. Signs are counted likewise. A percentage is null where the mean size is within the margin. Agreement between methods doesn't show that they're right.", "quantities": [{"quantity": "the barrier from the lowest earlier minimum on the surface to the saddle, in eV"}, {"quantity": "the largest rise on the whole way from the reactants to the products, any desorption included, in eV"}, {"quantity": "the saddle's energy from the gas, in eV"}, {"quantity": "the adsorption energy, in eV"}, {"quantity": "the reaction energy, in eV", "methods_and_checks": ["Plane-wave PAW DFT on slabs in the DFT code, with no zero-point terms. A learned potential proposed the structures, r²SCAN+rVV10 converged them, and any other method is a single point on those. This sort of step missed our check against measurements. Against 4 measured apparent activation energies, of silanes with silica's OH and of water with Al–CH₃, with zero-point terms added, r²SCAN+rVV10 was off by 0.27 eV on average (31% of their mean size), and too low in 2. On the same structures the error was 0.26 eV (30%) in HSE06-D3(BJ), 0.28 eV (33%) in rev-vdW-DF2, 0.48 eV (56%) in RPBE. Of 5 differences over 0.3 eV between those cases, r²SCAN+rVV10 had the right sign in 3, and was off by 0.45 eV (55%) on average. One reference was measured in supercritical CO₂, and one is our slope through two measured rates. No barrier of a metal precursor, or on a nitride, was checked. As a rough test of energies, one molecule's ligand exchanges in r²SCAN+rVV10 released this share of a whole cycle's measured heat, which includes the film's condensation: 72% for Al₂O₃. RPBE has no dispersion term, so can put a state that dispersion binds, as it does a large adsorbed molecule, far too high. The methods' agreement is therefore also counted without it."], "members": [{"member": "Al (monomer)", "r²SCAN+rVV10": -2.51, "HSE06-D3(BJ)": -2.6, "rev-vdW-DF2": -2.33, "RPBE": -1.91, "ωB97M-V": -2.57}, {"member": "In", "r²SCAN+rVV10": -2.67, "HSE06-D3(BJ)": -2.74, "rev-vdW-DF2": -2.45, "RPBE": -1.88, "ωB97M-V": -2.66}], "agreement": {"margin": 0.03, "all methods but RPBE": {"on_each_member's_sign": {"agree": 2, "disagree": 0}, "on_each_pair's_order": {"agree": 1, "disagree": 0}}, "all methods": {"on_each_member's_sign": {"agree": 2, "disagree": 0}, "on_each_pair's_order": {"agree": 0, "disagree": 0, "too_close_to_tell": 1}}, "HSE06-D3(BJ) against r²SCAN+rVV10": {"on_each_member's_sign": {"agree": 2, "disagree": 0}, "on_each_pair's_order": {"agree": 1, "disagree": 0}, "mean_difference": -0.08, "mean_absolute_difference_as_percent_of_the_mean_size": 3.1, "mean_absolute_difference_in_changes_between_members_as_percent_of_their_mean_size": 12.5}, "rev-vdW-DF2 against r²SCAN+rVV10": {"on_each_member's_sign": {"agree": 2, "disagree": 0}, "on_each_pair's_order": {"agree": 1, "disagree": 0}, "mean_difference": 0.2, "mean_absolute_difference_as_percent_of_the_mean_size": 7.7, "mean_absolute_difference_in_changes_between_members_as_percent_of_their_mean_size": 25.0}, "ωB97M-V against r²SCAN+rVV10": {"on_each_member's_sign": {"agree": 2, "disagree": 0}, "on_each_pair's_order": {"agree": 1, "disagree": 0}, "mean_difference": -0.025, "mean_absolute_difference_as_percent_of_the_mean_size": 1.4, "mean_absolute_difference_in_changes_between_members_as_percent_of_their_mean_size": 43.7}, "RPBE against r²SCAN+rVV10": {"on_each_member's_sign": {"agree": 2, "disagree": 0}, "on_each_pair's_order": {"agree": 0, "disagree": 0, "too_close_to_tell": 1}, "mean_difference": 0.695, "mean_absolute_difference_as_percent_of_the_mean_size": 26.8, "mean_absolute_difference_in_changes_between_members_as_percent_of_their_mean_size": 118.8}}}]}